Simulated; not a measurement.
{"fragment": "RhCl(CO)", "formula": "RhCOCl", "face": "RhAl(110)", "about": "Part of a network of reactions for the thermal atomic layer deposition of RhAl on itself. The slab was cut from the crystal at rev-vdW-DF2's lattice (a = 2.990 Å), and is 6.4 Å thick, with its lowest 50% of atoms held and Al and Rh outermost. In rev-vdW-DF2 it had the lowest surface energy of 8 endings of 5 low-index faces that aren't polar, each in its smallest cell, at chemical potentials midway between those of the film's equilibria with its two neighbouring solids. In rev-vdW-DF2's tests of this slab with Cl, CO and an adatom, a finer k-mesh than the energies' moved an energy of adsorption by up to 0.04 eV (2.3%), a wider cell (where the site was the same) by 0.009 eV (0.5%), and more held layers by 0.06 eV (3.7%), where the percentages are of those energies' mean size.", "method": "Plane-wave PAW DFT. rev-vdW-DF2 made the structures and vibrations, from starts that learned potentials proposed, and r²SCAN+rVV10, optB88-vdW and RPBE are single points on those structures. optB88-vdW is close kin to rev-vdW-DF2, so their agreement shows little, and RPBE has no dispersion, so it binds large fragments too weakly. A star marks what is adsorbed. Each fragment is alone in its cell on a clean face, where a film that grows is crowded and rough. Energies are electronic, with no zero-point energy unless they say so. The slab is Al32Rh32, with its lowest 32 atoms held, in a cell of 1.01 nm² by 22.5 Å, with a dipole correction. Its k-mesh is 2×2 shifted for structures and 3×3 for energies, which are extrapolated from a Gaussian smearing of 0.2 eV. Each energy had a search for lower electronic states. rev-vdW-DF2's also tested for a magnet, and the other methods have spin only where it found one. Free molecules and solids were relaxed in rev-vdW-DF2 too, in cells and meshes of their own, and each method has one cutoff for them and the slab. Atoms count as bonded within 1.22 times the sum of their covalent radii plus 0.1 Å, and hollows of different stacking aren't told apart. Wavenumbers are with the slab held still, so by the reduced mass the stretch of a bond to one of its atoms is too low, by up to about half where that atom is much the lighter.", "search": "The learned potential PET-MAD relaxed 112 starts, which were made by docking it at random sites. It then tried 64 changes to the lowest. Another learned potential relaxed 144 more starts. DFT relaxed 2 of the proposed structures.", "known_errors": ["Against 9 binding energies of H, O and small molecules on Ru, Rh and Ir, derived from measurements, the mean absolute error was 0.33 eV (29% of the mean size) in rev-vdW-DF2, 0.49 (43%) in r²SCAN+rVV10, 0.33 (29%) in optB88-vdW and 0.29 (25%) in RPBE. In rev-vdW-DF2, all of them were too strong. RPBE's error is mostly that of NH₃ and two alkanes, which it binds too weakly or not at all. In rev-vdW-DF2, 7 differences between them of over 0.2 eV (0.61 on average) were 25% off, and 100% had the right sign. So rev-vdW-DF2 missed our pass mark (0.2 eV and 25%, with differences under 50% off and 85% right in sign). Trends between faces are barely tested. No measured case had a halogen, a precursor or a large ligand, or was on Mo or a compound.", "In all 26 whole reactions that were checked against tabulated enthalpies (of metal halides, carbonyls and RuO₄), all four methods put the way from the gaseous precursor to the film too far uphill, by a mean 1.6 to 1.9 eV a molecule (47% to 57% of the mean size). Their spread doesn't show this error, and how it's shared among the steps is unknown.", "A random 75 early fragments were searched again, about three times as hard and from another seed. In rev-vdW-DF2 that found a state over 0.1 eV lower (3% of a mean formation energy) in 6 of them, by at most 0.8 eV. The larger ones among them had had about 50 to 65 starts on PET-MAD, where later ones have 112."], "first_starts_that_became_something_else_on_PET-MAD": {"Rh(CO)* + Cl*": 11}, "formation_energy_eV": {"reaction": "Rh(solid) + CH4(g) + H2O(g) + HCl(g) → RhCl(CO)* + 3.5 H2(g)", "rev-vdW-DF2": 0.15, "r²SCAN+rVV10": 0.22, "optB88-vdW": -0.02, "RPBE": 0.76, "range": "0.78 eV, 271% of their mean size (0.24 eV without RPBE)", "signs": "too near zero to tell"}, "in_rev-vdW-DF2": {"bonded": "Rh to 2 Al and 2 Rh; C to 1 Rh; Cl to 1 Rh", "bonds_to_the_slab_Å": {"Rh1–Al(s)": [2.39, 2.39], "Rh1–Rh(s)": [2.74, 2.98], "C2–Rh(s)": [2.11], "Cl4–Rh(s)": [2.6]}, "own_bonds_Å": {"Rh1–C2": 1.93, "C2–O3": 1.18, "Rh1–Cl4": 2.32}, "bader_charge_e": -1.32, "bader_charges_e": {"Rh1": -0.57, "C2": 0.82, "O3": -1.09, "Cl4": -0.47}, "work_function_eV": {"clean": 5.05, "with_it": 5.49}, "d_band_centre_of_the_bonded_atoms_when_clean_eV": -1.61, "largest_move_of_a_slab_atom_Å": 0.14, "wavenumbers_cm-1": "41 57 89 128 129 168 197 285 327 424 455 1829", "structure_Å": "Rh1 0.00 0.00 1.73; C2 1.56 -1.11 2.03; O3 2.18 -1.56 2.92; Cl4 -1.79 1.27 2.49; Al(s) -1.01 -1.19 -0.08; Al(s) 0.79 1.35 -0.07; Rh(s) -1.91 1.35 -0.11; Rh(s) 1.68 -1.19 -0.07"}, "run_times": ["a search for a fragment's poses with the learned potential PET-MAD (68 atoms): 275 s on 16 vCPUs (AMD EPYC).", "relaxations with a learned potential, and not DFT (68 atoms): 29 s on one shared H100.", "rev-vdW-DF2 relaxation of a slab, 3 runs (64 to 68 atoms): 21 to 115 s each on 16 vCPUs (AMD EPYC, Intel Xeon).", "rev-vdW-DF2 single point on a slab, with a search for lower electronic states, 3 runs (64 to 68 atoms): 12 to 139 s each on 16 vCPUs (AMD EPYC).", "r²SCAN+rVV10 single point on a slab, with a search for lower electronic states, 2 runs (64 to 68 atoms): 55 to 78 s each on 16 vCPUs (AMD EPYC).", "optB88-vdW single point on a slab, with a search for lower electronic states, 2 runs (64 to 68 atoms): 19 to 35 s each on 16 vCPUs (AMD EPYC).", "RPBE single point on a slab, with a search for lower electronic states, 2 runs (64 to 68 atoms): 16 to 55 s each on 16 vCPUs (AMD EPYC, Intel Xeon).", "rev-vdW-DF2 force constants of an adsorbate by finite differences in the DFT code (68 atoms): 229 s on 16 vCPUs (AMD EPYC)."]}